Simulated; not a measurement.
{"formula": "SrTiO3", "space_group": "P6_3/mmc", "property": "band gap under pressure", "method": {"name": "r²SCAN, from cells of slightly less and more volume with the shape and atoms relaxed, at 0 K", "program": "dft", "known_error": "In our tests of r²SCAN on nine mostly stiff crystals without moments, the gap's dE/d ln V was on average 1.0 eV from the measured one and its dE/dP 7 meV per GPa, though a soft crystal's error per GPa can be many times that."}, "notes": ["The remaining notes are on the crystal's structure and ground state.", "The gap in r²SCAN is typically 20 to 30% too narrow, by our tests."], "caution": "Some of these results are doubtful; see the notes after them.", "structure": {"cell": {"a": 5.576, "c": 13.743}, "sites": [["Sr", "2b", 0, 0, 0.25], ["Sr", "4f", "1/3", "2/3", 0.1037], ["Ti", "2a", 0, 0, 0], ["Ti", "4f", "1/3", "2/3", 0.6532], ["O", "6h", 0.5112, 0.0224, 0.25], ["O", "12k", 0.1644, 0.3288, 0.582]], "relaxed_in": "r²SCAN", "starting_structure": "a calculated one from the Materials Project"}, "values": {"gap_slope_with_pressure_meV_per_GPa": 4.1, "gap_slope_with_log_volume_eV": -0.67, "least_direct_gap_slope_with_log_volume_eV": -0.67, "hydrostatic_bulk_modulus_GPa": 162}, "measured": ["Measured on SrTiO3 (perovskite, cubic, Pm-3m): bulk modulus 174.1 GPa (298 K, adiabatic, from single-crystal elastic constants, ultrasonic pulse).", "Measured on SrTiO3 (Pm-3m): bulk modulus 179 GPa.", "Measured on SrTiO3 (perovskite, Pm-3m): bulk modulus 178.7 GPa (isothermal)."], "ground_state": {"method": "r²SCAN", "program": "dft", "energy_above_hull_meV_per_atom": 47, "band_gap_eV": 2.24, "magnetic_order": "none"}, "notes_on_the_results": {"notes": ["With 2% less and more volume (steps of 0.02 in ln V), and the shape and atoms relaxed, the pressure changes by +3.38 and −3.10 GPa, which is a bulk modulus of 162 GPa. Each 1% of volume changes a by 0.35% and c by 0.29%.", "The r²SCAN gap changes by +12 meV when squeezed and by −15 meV when stretched, so dE/d ln V is −0.67 eV and dE/dP is 4.1 meV per GPa.", "The gap stays direct, so the least direct gap has nearly the same slope.", "A small strain leads to a lower energy, so the structure may be unstable, and these results are for it with its symmetry kept.", "A slope of under 1 eV in the volume is within the method's error, so even its sign is unsure.", "The remaining notes are on the crystal's structure and ground state.", "The crystal lies 47 meV per atom above another structure of this formula, one from the Materials Project in space group I4/mcm."]}, "run_times": {"this_property": ["r²SCAN relaxation in a fixed cell, 5 runs (30 atoms, 147 k-points): from 14 s (1 step) to 24 s (5 steps) on 16 vCPUs (AMD EPYC), summing to 94 s.", "r²SCAN single point with band energies, 3 runs (30 atoms, 32 k-points, bands at 34 k-points): 11 to 15 s each on 16 vCPUs (AMD EPYC), summing to 39 s.", "Together these used 35 vCPU-minutes."]}}